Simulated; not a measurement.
{"formula": "RbNp(PO4)2", "space_group": "C2/m", "property": "magnetic ground state among collinear orders", "method": {"name": "r²SCAN", "program": "dft", "known_error": "On compounds of Ce, Yb and the actinides in our tests, it told rightly whether a magnet has a net moment or is an antiferromagnet in 29 of 41, and gave moments to 30 of 43 that have no magnetic order."}, "notes": ["The moments are spins alone, and a site's is that within a sphere whose radius is about 0.4 of its atom's shortest bond.", "A label such as O1 counts that element's sites, in the structure's order.", "The values with spin–orbit coupling rest on a further run, with no atom moved and the spins started along c. All the others leave it out. A small change in an actinide's spin doesn't show that the coupling matters little.", "A partly filled 5f shell has several states in r²SCAN, and a calculation can end in one that is up to 0.1 eV per atom above the lowest, with another gap and another ranking of the magnetic orders.", "The moments on neptunium are the spins alone, without the orbital moment, which opposes the spin and is usually as large or larger. The real moments on neptunium, and their order, may be quite different, or they may vanish.", "r²SCAN puts the filled 5f levels of neptunium too high and the empty ones too low, so the real gap may be much wider than r²SCAN's, as it was by 1.5 to 2 eV in our tests of three dioxides.", "With spin–orbit coupling a gap in r²SCAN is usually too narrow, so it needn't be nearer the real one than the gap without."], "caution": "Some of these results are doubtful; see the notes after them.", "structure": {"cell": {"a": 8.739, "b": 5.515, "c": 8.507, "beta": 94.61}, "sites": [["Rb", "2a", 0, 0, 0], ["Np", "2c", 0, 0, 0.5], ["P", "4i", 0.3657, 0, 0.7106], ["O", "4i", 0.2331, 0, 0.572], ["O", "4i", 0.309, 0, 0.8696], ["O", "8j", 0.0355, 0.2732, 0.3227]], "relaxed_in": "r²SCAN", "starting_structure": "a calculated one from the Alexandria database"}, "values": {"magnetic_order": "ferromagnetic", "kind_of_order_is_decided_in_this_method": false, "net_moment_μB_per_formula_unit": 2.0, "magnetisation_T": 0.11, "site_moments_μB": {"Np": 1.81, "O1": -0.05}, "with_spin_orbit": {"sizes_of_spin_moments_μB": {"Np": 1.68}, "net_spin_moment_μB_per_formula_unit": 1.88}, "without_it_on_the_same_k_points": {"sizes_of_spin_moments_μB": {"Np": 1.81}, "net_spin_moment_μB_per_formula_unit": 2.0}, "list_of_orders": [{"order": "spins opposed in none of the Np–Np pairs at 5.17 Å, none at 5.51 Å and all at 8.51 Å", "energy_meV_per_magnetic_atom": -0.1}, {"order": "parallel spins", "energy_meV_per_magnetic_atom": 0}, {"order": "spins opposed in half of the Np–Np pairs at 5.17 Å, none at 5.51 Å and all at 8.51 Å", "energy_meV_per_magnetic_atom": 1.5}, {"order": "spins opposed in half of the Np–Np pairs at 5.17 Å, all at 5.51 Å and all at 8.51 Å", "energy_meV_per_magnetic_atom": 1.6}, {"order": "spins opposed in all of the Np–Np pairs at 5.17 Å, none at 5.51 Å and all at 8.51 Å", "energy_meV_per_magnetic_atom": 3.3}]}, "ground_state": {"method": "r²SCAN", "program": "dft", "energy_above_hull_meV_per_atom": 25}, "notes_on_the_results": {"notes": ["By their coarse meshes of k-points, the list's energies can be several meV off.", "The magnetic order is undecided, since the lowest states are too close to rank with confidence. One of them has opposed spins and no net moment, and the values are for another.", "This is the lowest state found from eight collinear starts. The list's distances and energies, per Np, are from rougher runs with fewer k-points, on the structure relaxed from parallel spins. With the full k-points, and relaxed only where that promised a gain, the best other state lies within 0.1 meV per Np of it. In the rougher runs, an opposed order at +1.6 meV per Np has a gap in r²SCAN that is 0.15 eV wider than parallel spins'. The list leaves out further states, from +1.7 up."]}}